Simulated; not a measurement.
{"formula": "V2Co3Si", "space_group": "P6_3/mmc", "property": "optical response and colour of a metal", "method": {"name": "r²SCAN", "program": "dft", "known_error": "In our tests on 21 metals, its reflectance near 633 nm missed the measured one by 4 percentage points in the median, but by 19 to 28 in copper, TiN and AuAl₂, and in an earlier test by 38 in VN."}, "notes": ["The spectrum is that of independent particles, without local fields or spin–orbit coupling. The free electrons' damping isn't calculated, but taken as 0.1 eV. The transitions between bands are smeared by 0.1 eV, and their lifetimes, which would smooth peaks and dips, are left out.", "A reflectance is a flat surface's at normal incidence, and the colour is that of its mirror reflection in daylight. They and ε are means over polarisations. The film is free-standing and has that mean ε, and the sunlight is AM1.5G. The sphere is far smaller than the wavelength, and a value for a range is a mean over photon energy. The dip is the lowest clear local minimum from 390 to 750 nm, and its place is only rough.", "These are the figures of the magnetic order that is given, and can change much with that order. The plasma energy and colour can be far off if the moments are false.", "The lowest plasmon is taken as the first energy at which ε₁ rises through zero with an ε₂ under 2, or under 5 if that zero is sharp. The strongest peak of energy loss can lie far higher. Over 8 eV ε₁ often grazes zero, so the plasmon can be many eV wide, and another zero could have counted. Its energy hasn't been tested against measurement.", "The remaining notes are on the crystal's structure and ground state.", "r²SCAN puts the magnetic metals Cr, Fe and Co too low in energy beside many of their compounds, so one that has been made can seem unstable, most of all where that element is among its competing phases.", "r²SCAN can give a metal moments that are too large, or that the real one lacks, and can choose the wrong order."], "structure": {"cell": {"a": 4.695, "c": 7.283}, "sites": [["V", "4f", "1/3", "2/3", 0.0634], ["Co", "6h", 0.8281, 0.6562, 0.25], ["Si", "2a", 0, 0, 0]], "relaxed_in": "r²SCAN", "starting_structure": "a calculated one from the Alexandria database"}, "values": {"unscreened_plasma_energy_of_free_electrons_eV": 2.22, "least_unscreened_plasma_energy_over_polarisations_eV": 1.68, "polarisation_of_plasmon_and_onset": "across c", "lowest_plasmon_eV": 20.12, "interband_onset_eV": null, "reflectance_percent": {"450 nm": 63, "550 nm": 56, "633 nm": 56, "650 nm": 56}, "permittivity_at_633_nm": {"ε1": 5.2, "ε2": 29}, "dip_in_reflectance": {"wavelength_nm": 700, "reflectance_percent": 55}, "interband_ε2": {"0.5 eV": 70, "0.75 eV": 45, "1 eV": 45, "1.25 eV": 39, "1.5 eV": 34, "2 eV": 28, "3 eV": 21, "5 eV": 8.6}, "colour_CIELAB": {"L*": 80, "a*": 0, "b*": -5, "C*": 5}, "sunlight_absorbed_by_an_opaque_piece_percent": 39, "daylight_through_a_10_nm_film_percent": 15, "width_of_hyperbolic_range_eV": 0.0, "absorption_of_a_small_sphere_in_water_um2_per_um3": {"400 to 700 nm": 9.2, "700 to 1350 nm": 4.1}, "mean_interband_ε2_from_800_to_2500_nm": 44}, "ground_state": {"method": "r²SCAN", "program": "dft", "energy_above_hull_meV_per_atom": 71, "magnetic_order": "antiferromagnetic"}, "notes_on_the_results": {"notes": ["The free electrons' plasma energy is 2.22 eV (2.4 across c and 1.7 along c). The plasmon is given for light polarised across c, where the crystal conducts best. That polarisation's ε₁ first rises through zero at 0.73 eV, but with an ε₂ of 52 that is too damped to count as a plasmon. The lowest zero that is sharp, or has little loss, is the plasmon at 20.12 eV.", "For light polarised across c, the ε₂ of the transitions between bands is already over 1 at 0.3 eV, the lowest energy that is looked at, so no onset is given. A clear window, in which it stays under 1 just above the plasmon, is looked for only where the plasmon lies under 5 eV.", "At 633 nm, by axis, ε is 8.1 + 24i across c and −0.69 + 37i along c. Depending on the polarisation, it reflects 53% across c and 63% along c, a contrast of 11 points by the unrounded values.", "The absorption of a small sphere of it in water has no strong, clear peak between 0.5 and 5 eV, but rises to 61 μm² per μm³ by 5 eV. The sphere's plasmon needs ε₁ near −3.5 and a small ε₂.", "From 0.93 eV to 1.28 eV, ε₁ is negative for one polarisation and positive for another, and that is the widest of several such stretches. But to count as hyperbolic it has to be larger in size than ε₂ in both, and no such range is 0.05 eV wide. Within that stretch it comes nearest at 1.12 eV, where ε is −5.3 + 38i across c and 31 + 43i along c."]}, "run_times": {"this_property": ["r²SCAN single point with independent-particle optics (12 atoms, 847 k-points, 178 bands, k·p interpolation between the k-points, spin-polarised): 2.7 min on 16 vCPUs (Intel Xeon)."]}}